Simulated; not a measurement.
{"step": "O–H + H′₂ → O–H′ + HH′", "site": "a dangling bond on O, backed by one Si", "place": "1.1 Å into the amorphous SiO₂ from interface 2, monolayer MoS₂ over amorphous SiO₂", "stack": "amorphous SiO₂ on monolayer MoS₂", "series": ["the step X–H + H′₂ → X–H′ + HH′ (X is the site's own atom), at the dangling bonds in a stack of amorphous SiO₂ on monolayer MoS₂"], "model": "The clean cell has 183 atoms and is 12.7 × 11.0 Å in the plane. It repeats 6 Å of monolayer MoS₂ and 16 Å of amorphous SiO₂, with no vacuum. The periodic stack alternates unstrained monolayer MoS₂ with amorphous SiO₂, whose outermost O atoms are 14 Å apart, across van der Waals gaps. The oxide's faces have 2.9 hydroxyl groups per nm². The oxide was melted and quenched alone, between flat walls, on the learned potential NEP89, and then annealed on the learned potential PET-MAD, while a restraint kept the film from polarising along the normal. This one was chosen from 8 that r²SCAN+rVV10 relaxed, by their energies, gaps, built-in fields and odd coordinations. r²SCAN+rVV10 aged it by keeping whichever of 84 local disturbances lowered it, and relaxed its atoms and its period. It is one model of many possible local structures.", "method": "Plane-wave PAW DFT in our DFT code, with waves that fade out about a cutoff of 510 eV and end at 561, the one k-point (¼, ¼, ¼) and 0.01 eV of Gaussian smearing. A model of springs sketched routes for this step, with its possible partners and the sides from which they meet. A learned potential followed those, and proposed 3 routes. The meta-GGA r²SCAN took a single point at each one's top, and relaxed the ends of each, with all atoms free in a fixed lattice. It ran a climbing-image nudged elastic band of five inner images on 2 of them, and the one with about the lowest top is given, with a preference for the named bonds and for low ends. The screened hybrid HSE06 then relaxed that route's ends and band again. The values in the double range-separated hybrid HISS are single points on HSE06's structures. The values in the GGA RPBE are single points on r²SCAN's structures. In this stack r²SCAN has rVV10 and HSE06 has D3(BJ), and the others have no dispersion. The periodic images of each stage's fitted dipole are removed by this study's own model of layered dielectrics. In the model that corrects for periodic images, the sheet has its bulk crystal's permittivities over one layer's spacing, and a further 0.6 Å of vacuum, with smoothed edges, parts it from the insulator on each side. That width was fitted to the far atoms' potentials in 58 charged states of such stacks with glasses, and in five with h-BN. Every functional's start, top and end were solved with a search for lower electronic states. This is one step at one site of one model, and another mechanism can be lower. The energies have no vibrations, tunnelling or temperature.", "known_errors": "Against 10 measured activation energies of H₂'s reaction with dangling bonds and of the H's loss, with zero-point terms, HSE06 was 0.35 eV off on average (16% of their size). That missed our marks, but beat predicting no change between like cases. The others' mean misses were: HISS 0.36 eV (17%), r²SCAN 0.39 eV (18%). At the Si and Ge of a channel, its barriers counted from H₂ in the gas were on average 0.33 eV too low (21%), and its energies to free an H atom 0.48 eV too high (18%). Some of the measured barriers count from H₂ dissolved in the oxide, which could move that first error by 0.1 eV (6%) either way. Those are all in Si, SiGe, SiC or SiO₂, and no other material's, passivant's or step's energy was checked. In 162 cases drawn at random, a wider search from another seed found a top over 0.1 eV lower in r²SCAN for 11, by up to 1.05 eV (65% of its barrier). In 124 cases, VASP's r²SCAN barrier on the same structures differed by 0.01 eV on average (0.9%).", "conventions": "The reaction energy is the end's less the start's. Each is this route's own local minimum, with the reactants or the products side by side, and their lowest form can lie well under it. Atoms keep their numbers in the clean stack, but for added ones and the site's own H, which follow those, and z runs across the layers. Each near atom is given in one periodic image, so a bond may cross the cell's edge. An IAO charge is an atom's charge in our DFT code's intrinsic atomic orbitals.", "bonds_in_HSE06": {"broken": ["O133–H184", "H185–H186"], "formed": ["O133–H185", "H184–H186"]}, "barrier_eV": {"HSE06": 3.03, "HISS": 3.25, "r²SCAN": 2.95, "RPBE": 3.04}, "reverse_barrier_eV": {"HSE06": 3.01, "HISS": 3.2, "r²SCAN": 2.95, "RPBE": 2.98}, "reaction_energy_eV": {"HSE06": 0.01, "HISS": 0.05, "r²SCAN": 0.0, "RPBE": 0.06}, "eV over the neutral passivated site alone and H₂ in the gas": {"start": {"HSE06": -0.16, "HISS": -0.05, "r²SCAN": -0.11, "RPBE": 0.0}, "top": {"HSE06": 2.87, "HISS": 3.2, "r²SCAN": 2.84, "RPBE": 3.04}, "end": {"HSE06": -0.14, "HISS": 0.0, "r²SCAN": -0.11, "RPBE": 0.07}}, "agreement_of_the_functionals": {"spread_of_the_barrier": "0.30 eV, or 10% of HSE06's barrier", "all_give_the_reaction_energy_one_sign": false}, "paths": {"HSE06": {"distance_along_it_angstrom": [0.0, 3.23, 4.53, 7.07, 9.59, 12.13, 13.62], "uncorrected_energy_eV": [0.0, 0.03, 0.05, 3.03, 0.1, 0.08, 0.01], "lengths_angstrom": {"O133–H184": [0.96, 0.96, 0.96, 1.41, 2.96, 3.3, 2.96], "O133–H185": [6.04, 3.68, 3.26, 1.39, 0.96, 0.96, 0.96], "H184–H186": [5.27, 3.9, 3.15, 0.98, 0.75, 0.74, 0.75], "H185–H186": [0.75, 0.75, 0.74, 0.97, 2.56, 2.44, 3.85]}}, "r²SCAN": {"distance_along_it_angstrom": [0.0, 2.22, 3.75, 6.04, 8.41, 10.64, 12.08], "uncorrected_energy_eV": [0.0, 0.03, 0.03, 2.95, 0.08, 0.05, 0.0], "lengths_angstrom": {"O133–H184": [0.97, 0.97, 0.96, 1.4, 3.03, 3.13, 2.86], "O133–H185": [5.54, 4.11, 2.97, 1.39, 0.96, 0.96, 0.97], "H184–H186": [5.03, 3.85, 3.16, 0.99, 0.74, 0.75, 0.75], "H185–H186": [0.75, 0.74, 0.74, 0.98, 2.21, 2.4, 3.69]}}}, "hydrogen's_vibrations_in_r²SCAN": {"moving_atoms_with_all_others_held": ["H184", "H185", "H186"], "harmonic_modes_per_cm": {"start": [36, 138, 158, 178, 325, 400, 851, 3576, 4352], "top": ["2477i", 159, 399, 584, 906, 1234, 1516, 2337, 2617], "end": [75, 98, 136, 230, 246, 332, 854, 3572, 4371]}, "zero_point_energy_to_add_eV": {"barrier": {"H": -0.016, "D": -0.011}, "reverse_barrier": {"H": -0.01, "D": -0.007}, "reaction_energy": {"H": -0.006, "D": -0.004}}}, "rates": {"about": "Estimates as (kT/h) exp(−barrier/kT), with any zero-point term above, and with no entropy or tunnelling. They are for atoms that already lie as at that end, so the supply of a reactant isn't in them. A barrier under 0.15 eV has none, nor has a path with no top between its ends, or an end that is held or that lies over a dip. The isotope ratio is from the harmonic partition functions of the modes above. An error of 0.1 eV is a factor of 18 at 125 °C, and of 6 at 400 °C.", "forward at 125 °C": {"log10_per_second": {"HSE06": -25.2, "HISS": -28.0, "r²SCAN": -24.2, "RPBE": -25.4}, "spread_in_decades": 3.8, "rate_over_that_with_D_for_every_moving_H": 2.8}, "forward at 400 °C": {"log10_per_second": {"HSE06": -9.4, "HISS": -11.1, "r²SCAN": -8.8, "RPBE": -9.5}, "spread_in_decades": 2.3, "rate_over_that_with_D_for_every_moving_H": 2.4}, "reverse at 125 °C": {"log10_per_second": {"HSE06": -25.1, "HISS": -27.5, "r²SCAN": -24.3, "RPBE": -24.7}, "spread_in_decades": 3.2, "rate_over_that_with_D_for_every_moving_H": 2.8}, "reverse at 400 °C": {"log10_per_second": {"HSE06": -9.3, "HISS": -10.7, "r²SCAN": -8.9, "RPBE": -9.1}, "spread_in_decades": 1.8, "rate_over_that_with_D_for_every_moving_H": 2.4}}, "electrons_in_HSE06": {"gap of monolayer MoS₂, eV": 2.12, "start": {"iao_charges": {"H184": 0.37, "H185": 0.01, "H186": 0.0, "O133": -0.86}}, "top": {"iao_charges": {"H184": 0.28, "H185": 0.3, "H186": -0.05, "O133": -0.93}}, "end": {"iao_charges": {"H184": 0.0, "H185": 0.37, "H186": -0.01, "O133": -0.86}}}, "ends_in_HSE06": {"start": [{"atom": "H184", "bonds_angstrom": {"O133": 0.963}}, {"atom": "H185", "bonds_angstrom": {"H186": 0.747}}, {"atom": "H186", "bonds_angstrom": {"H185": 0.747}}, {"atom": "O133", "bonds_angstrom": {"H184": 0.963, "Si70": 1.608}, "bond_angles_degrees": [118.0]}], "end": [{"atom": "H184", "bonds_angstrom": {"H186": 0.745}}, {"atom": "H185", "bonds_angstrom": {"O133": 0.963}}, {"atom": "H186", "bonds_angstrom": {"H184": 0.745}}, {"atom": "O133", "bonds_angstrom": {"H185": 0.963, "Si70": 1.608}, "bond_angles_degrees": [118.2]}]}, "near_atoms_in_HSE06_angstrom": {"start": {"H186": [1.69, 2.62, -1.31], "H185": [2.38, 2.88, -1.25], "H184": [-0.91, -1.71, 0.22], "O133": [-1.58, -1.62, -0.48], "S3": [-1.72, 0.67, 2.2], "S28": [-0.12, -2.08, 2.23], "O96": [0.19, -1.53, -2.42], "Si70": [-1.23, -2.19, -1.94], "O104": [1.1, 0.66, -3.52], "S11": [-0.13, 3.43, 2.19], "O162": [-2.56, -1.86, -2.81], "O123": [-1.04, -3.79, -1.95], "S16": [-3.31, -2.08, 2.2], "O139": [-3.98, 0.31, -2.49], "O164": [-0.64, 2.62, -3.83], "Si88": [0.16, 1.44, -4.57], "Si58": [-4.08, -1.29, -2.8], "S22": [3.05, 3.42, 2.19], "H183": [4.27, 1.42, -2.76], "H180": [1.3, 4.66, -1.74], "O150": [-3.24, 2.8, -3.31], "O135": [-1.53, 4.64, -2.45], "S14": [-1.71, -4.82, 2.2], "Si81": [-1.9, 3.63, -3.66], "O121": [0.89, -5.47, -1.68], "O105": [-5.12, -2.07, -1.82], "O143": [4.85, 2.16, -2.57]}, "top, those over 0.1 Å from the start": {"H186": [0.0, 0.0, 0.0], "H185": [-0.83, -0.26, -0.42], "H184": [-0.31, -0.93, 0.02], "O133": [-1.48, -1.49, -0.53], "O96": [0.17, -1.6, -2.52], "O162": [-2.58, -1.95, -2.86], "H180": [1.43, 4.78, -2.01]}, "end, those over 0.1 Å from the start": {"H186": [-0.89, 1.94, -0.94], "H185": [-0.92, -1.72, 0.23], "H184": [-1.27, 1.31, -0.82], "H180": [1.46, 4.8, -2.03]}}, "other_routes_in_r²SCAN": ["Its top lies 0.02 eV under the given one's."], "run_times": ["r²SCAN relaxation in our DFT code (183 atoms): 63 s on 16 vCPUs (AMD EPYC).", "r²SCAN single point with a search for lower states in our DFT code, 4 runs (183 to 185 atoms): 199 to 775 s each on 16 vCPUs (AMD EPYC, AMD EPYC 9755, Intel Xeon).", "sketches of the reaction's routes from a model of springs: 4 s on 2 vCPUs (AMD EPYC).", "searches for saddles and their ends with a learned potential, and not DFT (185 atoms): 47 s on one shared H100.", "r²SCAN single point in our DFT code, 3 runs (185 atoms): 36 to 43 s each on 16 vCPUs (AMD EPYC, AMD EPYC 9755).", "r²SCAN relaxation of a reaction's end in our DFT code, 6 runs (185 atoms): 102 to 281 s each on 16 vCPUs (AMD EPYC, AMD EPYC 9755, Intel Xeon Platinum 8488C).", "r²SCAN elastic band in our DFT code, 2 runs (185 atoms): 941 to 1,205 s each on 16 vCPUs (AMD EPYC, Intel Xeon).", "HSE06 relaxation in our DFT code (183 atoms): 453 s on 16 vCPUs (AMD EPYC).", "HSE06 single point with a search for lower states in our DFT code, 4 runs (183 to 185 atoms): 909 to 2,713 s each on 16 vCPUs (AMD EPYC, Intel Xeon).", "HSE06 relaxation of a reaction's end in our DFT code, 2 runs (185 atoms): 428 to 586 s each on 16 vCPUs (AMD EPYC, Intel Xeon).", "HSE06 elastic band in our DFT code (185 atoms): 4,568 s on 16 vCPUs (Intel Xeon 6975P-C).", "HISS single point with a search for lower states in our DFT code, 4 runs (183 to 185 atoms): 1,029 to 1,404 s each on 16 vCPUs (AMD EPYC).", "RPBE single point with a search for lower states in our DFT code, 4 runs (183 to 185 atoms): 73 to 94 s each on 16 vCPUs (AMD EPYC, AMD EPYC 9R45, Intel Xeon).", "r²SCAN displacements of hydrogen in our DFT code, 3 runs (185 atoms): 593 to 956 s each on 16 vCPUs (AMD EPYC 9755, Intel Xeon)."]}